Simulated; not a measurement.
{"formula": "Ca2Zn6Al", "space_group": "P-3m1", "property": "plasma frequency and Fermi velocity", "method": {"name": "r²SCAN", "program": "The DFT code and BoltzTraP2 26.3.1", "known_error": "In our tests on 28 metals, its plasma frequencies missed the measured ones by 13% in the median and were mostly too high, most of all in the magnets Fe and FeSn, at 1.7 and 2.6 times the measured."}, "notes": ["BoltzTraP2 interpolated the bands from 1112 irreducible k-points. The sums over the Fermi surface are at 300 K, without spin–orbit coupling. The plasma frequency is Drude's, unscreened. All electrons are taken to have one mean free path λ, which isn't calculated. Correlations that make electrons heavier are left out."], "values": {"plasma_frequency_eV": 5.28, "rms_fermi_velocity_1e5_m_per_s": 7.38, "resistivity_times_mean_free_path_1e-16_ohm_m2": 14.2, "lowest_plasma_frequency_eV": 5.14, "highest_plasma_frequency_eV": 5.55, "resistivity_times_mean_free_path_along_best_axis_1e-16_ohm_m2": 12.8, "resistivity_times_mean_free_path_along_worst_axis_1e-16_ohm_m2": 15.1}, "structure": {"cell": {"a": 5.653, "c": 6.005}, "sites": [["Ca", "2d", "1/3", "2/3", 0.1406], ["Zn", "6i", 0.1769, 0.8231, 0.6569], ["Al", "1a", 0, 0, 0]], "relaxed_in": "r²SCAN", "starting_structure": "a calculated one from the Alexandria database"}, "ground_state": {"method": "r²SCAN", "program": "dft", "energy_above_hull_meV_per_atom": 44, "magnetic_order": "none"}, "notes_on_the_results": {"notes": ["The plasma frequency is 5.14 eV in the ab plane and 5.55 along c, with a root mean square of 5.28. On their own k-mesh, these sums have 0.36 states per eV and atom at the Fermi level.", "The resistivity times λ is 15.1 × 10⁻¹⁶ Ω m² in the ab plane and 12.8 along c, with a harmonic mean of 14.2."]}, "run_times": {"this_property": ["r²SCAN single point with band energies (9 atoms, 336 k-points, bands at 62 k-points): 20 s on 4 vCPUs (AMD EPYC).", "r²SCAN single point with band energies, 6 runs (9 atoms, 336 k-points): from 9 s (bands at 387 k-points) to 19 s (bands at 1,112 k-points) on 16 vCPUs (AMD EPYC), summing to 79 s.", "BoltzTraP2, band interpolation and Boltzmann transport, 4 runs (9 atoms, 7 bands): from 11 s (62 irreducible k-points) to 18 s (1,112 irreducible k-points) on 4 vCPUs (AMD EPYC), summing to 57 s.", "Together these used 26 vCPU-minutes."]}}